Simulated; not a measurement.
{"formula": "Cu2AlBS4", "space_group": "I-4", "property": "core-level shift in X-ray photoemission", "of": {"line": "Al 2p", "reference": "aluminium, in space group 225"}, "method": {"name": "r²SCAN without spin–orbit coupling, with a core electron taken out of one atom in a supercell of 64 atoms, and the valence electrons relaxed (ΔSCF). Our own script subtracts the reference crystal's result", "program": "VASP 6.6.1, with our DFT code and pydefect 0.10.1 for a charged supercell's images", "known_error": "In our tests on 31 lines of mostly covalent crystals with a gap and no oxygen or halogen, it missed the measured shifts by 0.3 eV on average, usually too high, and by about 0.9 in diamond, AlN and ZnS, while in ionic oxides most shifts were about 1 eV too high."}, "notes": ["The hole leaves the supercell charged. The screening part includes a correction of +0.30 eV for its periodic images, with the electrons' permittivity of 6.7 to 6.9 that our DFT code gives in r²SCAN.", "Counted from the valence band's top, as the known error's measurements of such crystals are too, a shift tells as much of that top as of the atom's charge. Counted from the Fermi level, as most spectra are, the line would lie higher by up to that top's real distance from the conduction band. The top is r²SCAN's, whose error differs between kinds of state, so a small shift between two crystals with unlike tops may be the functional's.", "A positive shift is a higher binding energy than the reference's. The initial-state part is from the level's depth in the ground state, and the screening part is positive where the hole is screened less well than in the reference. Satellites, vibrations and surfaces are left out.", "The level's depth is from the crystal's own cell, and the screening part from two runs of the supercell with the same settings, with the hole and without. There the hole's atom is a species of its own, and the others may have softer PAW files.", "The reference was calculated at its measured structure.", "The remaining notes are on the crystal's structure and ground state.", "r²SCAN puts Cu's and Ag's filled d levels too high, so such a compound's gap is typically 0.6 to 1.1 eV too narrow, and can close."], "values": {"binding_energy_from_the_valence_band_top_eV": 73.93, "binding_energy_shift_eV": 1.23, "initial_state_part_eV": 0.24, "screening_part_eV": 0.98, "counted_from": "the valence band's top", "reference_counted_from": "the Fermi level"}, "structure": {"cell": {"a": 5.122, "c": 9.85}, "sites": [["Cu", "2a", 0, 0, 0], ["Cu", "2c", 0, 0.5, 0.25], ["Al", "2b", 0, 0, 0.5], ["B", "2d", 0, 0.5, 0.75], ["S", "8g", 0.2192, 0.2794, 0.6362]], "relaxed_in": "r²SCAN", "starting_structure": "a calculated one, made by putting other elements into a structure from the Materials Project or the Crystallography Open Database and relaxing it with the learned potential PET-OMat"}, "ground_state": {"method": "r²SCAN", "program": "our DFT code", "energy_above_hull_meV_per_atom": 12, "magnetic_order": "none"}, "run_times": {"this_property": ["Our DFT code, r²SCAN DFPT permittivity and Born charges with their ground state (8 atoms, 128 k-points, further k-points of its own for the field's response): 15 s on 16 vCPUs (AMD EPYC).", "pydefect, image-charge correction: 2 s on 4 vCPUs (AMD EPYC).", "Its runs, timed or not, include those on its reference."]}}